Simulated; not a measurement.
{"formula": "Ca4(CN2)N2", "space_group": "Pnma", "property": "point defect", "of": {"defect": "interstitial Cu"}, "method": {"name": "HSE06 supercell at one k-point, with the atoms held where r²SCAN left them after a search in PBEsol, and corrected for its size", "program": "VASP 6.6.1, with our DFT code for the band gap and the permittivities, and pydefect 0.10.1 for the correction"}, "notes": ["Charges from +3 to −3 were calculated, in a supercell of 108 atoms whose images lie 10.7 Å apart. There, at one mean-value k-point, away from Γ, VASP relaxed 16 defect structures with PBEsol, and then, with r²SCAN, the best at each charge that the defect held. A relaxation stops, often at its first step in the second functional, once it is predicted to gain under 4 meV more in the first or 8 meV in the second, and that gain is counted. One that runs out of steps may have up to 50 meV left. The size correction (after Kumagai and Oba) uses a static permittivity of 14.1 to 16.0 by axis.", "Only its likeliest places were calculated, so a lower one may have been missed. Only the nearest neighbours are listed, so longer bonds may be left out.", "The remaining notes are on the crystal's structure and ground state.", "The gap in r²SCAN is typically 20 to 30% too narrow, by our tests."], "caution": "Some of these results are doubtful; see the notes after them.", "structure": {"cell": {"a": 11.414, "b": 3.555, "c": 13.841}, "sites": [["Ca", "4c", 0.1133, 0.25, 0.1718], ["Ca", "4c", 0.1403, 0.25, 0.7605], ["Ca", "4c", 0.3764, 0.25, 0.8845], ["Ca", "4c", 0.3797, 0.25, 0.46], ["C", "4c", 0.3603, 0.25, 0.0873], ["N", "4c", 0.2332, 0.25, 0.3154], ["N", "4c", 0.2672, 0.25, 0.0423], ["N", "4c", 0.4543, 0.25, 0.1318], ["N", "4c", 0.5003, 0.25, 0.6167]], "relaxed_in": "r²SCAN", "starting_structure": "a calculated one from the Materials Project"}, "values": {"host_band_gap_eV": 2.79, "stable_charges": [1, -1, -3], "transition_levels": [{"charges": "+1/-1", "above_valence_band_eV": 2.22, "below_conduction_band_eV": 0.57}, {"charges": "-1/-3", "above_valence_band_eV": 2.63, "below_conduction_band_eV": 0.16}]}, "ground_state": {"method": "r²SCAN", "program": "our DFT code", "energy_above_hull_meV_per_atom": 0, "magnetic_order": "none"}, "notes_on_the_results": {"notes": ["VASP then ran HSE06 on seven of the defect's structures and on the perfect cell, with the atoms held. Those are the states that were stable in r²SCAN or might become so, with any other spin that lay lowest in PBEsol but that neither of the two could hold, and the hybrid hasn't tested any other charge. The valence-band top is the perfect cell's highest level, moved by r²SCAN's step from its k-point to the true top, and the gap of 2.8 eV is HSE06's by our DFT code.", "As the Fermi level rises through the gap, the defect's charge goes from +1 to −1, then −3. (+1/−1) lies 2.22 eV above the valence-band top and 0.57 eV below the conduction-band bottom. It takes more than one electron at once (negative U), and there the charge 0 lies 0.48 eV higher. (−1/−3) lies 2.63 eV above the valence-band top and 0.16 eV below the conduction-band bottom. It takes more than one electron at once (negative U), and there the charge −2 lies 0.17 eV higher.", "Counting from the valence-band top, the study from r²SCAN's energies, in the same gap, has (+3/+2) at 0.05 eV; (+2/+1) at 0.27 eV; (+1/−1) at 2.01 eV; (−1/−3) at 2.55 eV.", "At a charge of +1, it has 2 N at 1.87 Å. At a charge of −1, it has 2 C at 1.88 Å and 2 N at 2.08 Å. At a charge of −3, it has 2 C at 1.91 to 1.96 Å, 1 N at 2.05 Å and 1 Ca at 2.77 Å, and 2 N atoms have moved 0.7 to 0.9 Å off their sites.", "Where Cu has a partly filled d or f shell, its levels are less sure, since its structures and spins come from semilocal functionals, and a hybrid too can misplace such a shell. That near the conduction-band bottom, and at so high a charge, (−1/−3) may not lie in the gap at all, given the error of the correction for the cell's size.", "In the study in r²SCAN, the last electron at a charge of −3 is bound hardly more deeply, if at all, than one that traps itself in the perfect crystal, which gains 0.39 eV with its self-interaction avoided. So it may belong or pass to the host, and that charge may not be stable. HSE06 often makes so wide a gap too narrow, by a few tenths of an eV or, in the widest, by over 2 eV, so levels may lie further from one edge or both than is given, and one just inside the true gap may be missed."], "on_the_method": {"known_error": "This sort of defect wasn't checked systematically, but donors' levels deeper than 0.1 eV were 0.3 eV from measured ones on average, and anion vacancies' 0.5 eV."}}, "run_times": {"this_property": ["Our DFT code, r²SCAN single point (36 atoms, 20 k-points): 26 s on 4 vCPUs (Intel Xeon Platinum 8259CL).", "Our DFT code, HSE06 single point with band energies (36 atoms, 24 k-points, bands at 1 k-point): 2.7 min on 32 vCPUs (Intel Xeon).", "Our DFT code, r²SCAN single point with band energies (36 atoms, 48 k-points, bands at 4 k-points): 22 s on 4 vCPUs (AMD EPYC 9R45).", "Our DFT code, r²SCAN DFPT Γ-point phonons, permittivity and Born charges with their ground state (36 atoms, 28 k-points, further k-points of its own for the field's response): 89 s on 16 vCPUs (AMD EPYC).", "pydefect, finite-size charge corrections, 27 runs: 2 to 4 s each on 4 vCPUs, summing to 71 s.", "Its runs, timed or not, include those on the perfect crystal, and the semilocal search for the defect's structures."]}}